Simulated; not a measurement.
{"series": "Core levels after a step on α-cristobalite SiO₂(101) with 4.9 single silanols per nm²: VOL₃ binds at O–H and loses L as HL", "what_changes": "the ligand L", "about": "These values are gathered from the members' own records, and the series may have further members that aren't given here. A pair of members is compared in the methods that have both. The methods disagree on it if two put it in opposite orders, each by more than any stated margin, and it's otherwise too close to tell if one is within that margin. Signs are counted likewise. A percentage is null where the mean size is within the margin. Agreement between methods doesn't show that they're right.", "quantities": [{"quantity": "V 2p3/2 binding energy from the clean face's vacuum level, in eV", "methods_and_checks": ["Plane-wave PAW DFT in VASP 6.6.1, as the difference of total energies with and without a core hole, corrected on a surface for the hole's periodic images. Each functional takes the same structure, which r²SCAN+rVV10 in our DFT code relaxed, mostly from a learned potential's proposal. Each element's binding energies are tied to one measured line, so the functionals' agreement on their size shows little, and it's their changes between members that test them. The runs have a frozen core, and on our test molecules r²SCAN's 2p shifts of Al, Si, P and S were on average 6 to 7% larger than all-electron PySCF's, by up to 0.6 eV, and some metals' were off by as large a share or more. A small shift whose initial- and final-state parts nearly cancel can be off by a larger one. A member with unlike atoms of an element gives the sort that its note names. Unless the quantity names an element, that atom can be of another element from one member to the next, as the one that binds comes first. Outside metals each face has its own zero, its vacuum level, so a change of binding energy between faces includes that of their potentials, and spectra wouldn't show it as it stands. Members can differ in their site and coverage, and their own records have the known errors."], "members": [{"member": "Cl", "note": "2p3/2 of V in Cl2OV, bonded to O and 2 Cl, and to O of the surface; its own record has a doubt; its sort is unchecked against measurements. Its energy was slow to settle, probably as electrons drifted into a level that the hole pulls down, so every functional's value may include some or all of that transfer. Its values, but for PBEsol's, are from a second start, which stops sooner, with less transfer of electrons, and where a transfer is real the first may be the better.", "HSE06": 523.93, "PBEsol": 523.2}, {"member": "OiPr", "note": "2p3/2 of V in C6H14O3V, bonded to 3 O, and to O of the surface; its sort is unchecked against measurements", "r²SCAN": 523.01, "HSE06": 523.23, "PBEsol": 522.49}]}, {"quantity": "O 1s binding energy from the clean face's vacuum level, in eV", "methods_and_checks": ["Plane-wave PAW DFT in VASP 6.6.1, as the difference of total energies with and without a core hole, corrected on a surface for the hole's periodic images. Each functional takes the same structure, which r²SCAN+rVV10 in our DFT code relaxed, mostly from a learned potential's proposal. Each element's binding energies are tied to one measured line, so the functionals' agreement on their size shows little, and it's their changes between members that test them. The runs have a frozen core, and on our test molecules r²SCAN's 2p shifts of Al, Si, P and S were on average 6 to 7% larger than all-electron PySCF's, by up to 0.6 eV, and some metals' were off by as large a share or more. A small shift whose initial- and final-state parts nearly cancel can be off by a larger one. A member with unlike atoms of an element gives the sort that its note names. Unless the quantity names an element, that atom can be of another element from one member to the next, as the one that binds comes first. Outside metals each face has its own zero, its vacuum level, so a change of binding energy between faces includes that of their potentials, and spectra wouldn't show it as it stands. Members can differ in their site and coverage, and their own records have the known errors."], "members": [{"member": "Cl", "note": "1s of O in Cl2OV, bonded to V; its sort is unchecked against measurements", "r²SCAN": 537.69, "HSE06": 537.85, "PBEsol": 537.72}, {"member": "OiPr", "note": "1s of O in C6H14O3V, bonded to V; its sort is unchecked against measurements", "r²SCAN": 536.89, "HSE06": 537.02, "PBEsol": 536.95}], "agreement": {"margin": 0.1, "all methods": {"on_each_member's_sign": {"agree": 2, "disagree": 0}, "on_each_pair's_order": {"agree": 1, "disagree": 0}}, "HSE06 against r²SCAN": {"on_each_member's_sign": {"agree": 2, "disagree": 0}, "on_each_pair's_order": {"agree": 1, "disagree": 0}, "mean_difference": 0.145, "mean_absolute_difference_as_percent_of_the_mean_size": 0.0, "mean_absolute_difference_in_changes_between_members_as_percent_of_their_mean_size": 3.7}, "PBEsol against r²SCAN": {"on_each_member's_sign": {"agree": 2, "disagree": 0}, "on_each_pair's_order": {"agree": 1, "disagree": 0}, "mean_difference": 0.045, "mean_absolute_difference_as_percent_of_the_mean_size": 0.0, "mean_absolute_difference_in_changes_between_members_as_percent_of_their_mean_size": 3.8}}}, {"quantity": "shift from the substrate's own line, of a surface atom that the species has changed, in eV", "methods_and_checks": ["Plane-wave PAW DFT in VASP 6.6.1, as the difference of total energies with and without a core hole, corrected on a surface for the hole's periodic images. Each functional takes the same structure, which r²SCAN+rVV10 in our DFT code relaxed, mostly from a learned potential's proposal. Each element's binding energies are tied to one measured line, so the functionals' agreement on their size shows little, and it's their changes between members that test them. The runs have a frozen core, and on our test molecules r²SCAN's 2p shifts of Al, Si, P and S were on average 6 to 7% larger than all-electron PySCF's, by up to 0.6 eV, and some metals' were off by as large a share or more. A small shift whose initial- and final-state parts nearly cancel can be off by a larger one. A member with unlike atoms of an element gives the sort that its note names. Unless the quantity names an element, that atom can be of another element from one member to the next, as the one that binds comes first. Outside metals each face has its own zero, its vacuum level, so a change of binding energy between faces includes that of their potentials, and spectra wouldn't show it as it stands. Members can differ in their site and coverage, and their own records have the known errors."], "members": [{"member": "Cl", "note": "1s of surface O bonded to Si, and to V of the species; its sort is unchecked against measurements", "r²SCAN": -0.04, "HSE06": -0.01, "PBEsol": 0.01}, {"member": "OiPr", "note": "1s of surface O bonded to Si, and to V of the species; its sort is unchecked against measurements", "r²SCAN": -0.8, "HSE06": -0.76, "PBEsol": -0.77}], "agreement": {"margin": 0.1, "all methods": {"on_each_member's_sign": {"agree": 1, "disagree": 0, "too_close_to_tell": 1}, "on_each_pair's_order": {"agree": 1, "disagree": 0}}, "HSE06 against r²SCAN": {"on_each_member's_sign": {"agree": 1, "disagree": 0, "too_close_to_tell": 1}, "on_each_pair's_order": {"agree": 1, "disagree": 0}, "mean_difference": 0.035, "mean_absolute_difference_as_percent_of_the_mean_size": 8.3, "mean_absolute_difference_in_changes_between_members_as_percent_of_their_mean_size": 1.3}, "PBEsol against r²SCAN": {"on_each_member's_sign": {"agree": 1, "disagree": 0, "too_close_to_tell": 1}, "on_each_pair's_order": {"agree": 1, "disagree": 0}, "mean_difference": 0.04, "mean_absolute_difference_as_percent_of_the_mean_size": 9.5, "mean_absolute_difference_in_changes_between_members_as_percent_of_their_mean_size": 2.6}}}]}